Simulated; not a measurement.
{"property": "adsorption energy beyond DFT", "adsorbate": "NH3", "adsorbate_name": "ammonia", "adsorbate_formula": "H3N", "surface": "TiN(111), with a full layer of O in the places of the next N, and H on one O in three", "series": ["Adsorption of the hydrides of C, N, O and F on TiN(111), with a full layer of O in the places of the next N, and H on one O in three, changing the element", "Adsorption of the hydrides of group 15 on TiN(111), with a full layer of O in the places of the next N, and H on one O in three, changing the element", "Adsorption of ammonia and the methylamines on TiN(111), with a full layer of O in the places of the next N, and H on one O in three, changing the number of methyl groups", "Adsorption of ammonia and the primary amines, RNH2, on TiN(111), with a full layer of O in the places of the next N, and H on one O in three, changing the group R", "Adsorption of NHx on TiN(111), with a full layer of O in the places of the next N, and H on one O in three, changing the number of H", "Adsorption of NH3 on the metals, nitrides and oxides that meet in selective deposition, changing the surface", "Adsorption of NH3 on TiN(111), changing how the surface is ended"], "definition": "The energy of the slab with one adsorbate, less those of the relaxed clean slab and the free adsorbate, so that a negative one means binding. It has no zero-point, thermal or spin–orbit term.", "slab": "The slab was cut from the bulk crystal, with 7 atomic layers, of which 4 are Ti. The lowest 3 are held at the bulk's places. A held layer of O covers its back. Its cell has 48 Ti, 36 N, 24 O and 4 H, and one adsorbate on one side, which is 1.08 per nm².", "structures": "A value beyond DFT is from single points on r²SCAN+rVV10's lattice and structures, and not at its own minimum. The structure with the adsorbate is the lowest found in which it stays whole, from poses that learned potentials proposed. No atom of it is within bonding distance of the surface. It accepts 1 hydrogen bond.", "methods": {"RPA": "Exact exchange and the RPA's correlation on PBEsol's orbitals, with PAW, cutoffs of 570 eV for the orbitals and 200 eV for the response, and the DFT code's own corrections for that cutoff and for the mesh. It takes the whole slab, without spin, in a cell 26 Å high, with a shifted 2×2 mesh, and the free adsorbate in a box. The slab has Fermi–Dirac smearing of 0.1 eV.", "the functionals": "Plane-wave PAW DFT, with a dipole correction and Gaussian smearing of 0.2 eV, extrapolated to none. r²SCAN+rVV10 relaxed the slabs at a cutoff of 570 eV with a shifted 2×2 mesh, and their energies are single points with a shifted 3×3 mesh. rev-vdW-DF2 and vdW-DF2 each relaxed the lowest structure and its references again, with no search of its own (so a looser form may be lower in it) and with the slab scaled to its own lattice, at 510 eV (570 for vdW-DF2). The free adsorbate is in a box, at Γ with 0.01 eV of smearing. The DFT code's cutoffs are the middle of a smooth edge, and its single points have its search for lower electronic states. The slab's runs have no spin."}, "known_errors": {"beyond DFT": "This sort of face and adsorbate is unchecked against measurements. In tests of convergence alone, a finer mesh or a higher response cutoff moved the RPA by 0.01 eV (1%) on average.", "the functionals": "This sort of face wasn't checked against measurements. On others r²SCAN+rVV10 mostly bound small adsorbates too strongly, with mean errors of 23% for atoms, radicals and CO on bare metals, 31% for other molecules there and 41% on bare conducting compounds. Against the RPA on its own structures, on Cu, Ru, Mo and TiN, r²SCAN+rVV10 bound molecules more strongly by 0.42 eV on average (44%, in 38 cases), and atoms and radicals by 0.45 eV (12%, in 17). rev-vdW-DF2 did so by 21% and 13%. In 70 random cases, two searches that were at least as thorough as this one differed by over 0.05 eV in five (by up to 1.2 eV, or about 50%), and in a sixth only one of them found a minimum with the molecule whole. So a lower structure is missed in a few per cent or more. In 25 cases, 1.3 to 2 times the area moved the energy by 0.02 eV on average (1%), and 0.19 at most. On ten metallic faces two more held layers moved CO's and O's energies by 0.06 eV on average (2%), and by 0.13 at most."}, "notes": ["The full, ordered layer is an idealised ending."], "adsorption_energy_eV": {"RPA": -0.58, "r²SCAN+rVV10": -0.71, "rev-vdW-DF2": -0.69, "vdW-DF2": -0.58}, "agreement": "All the methods agree on the sign.", "structure": {"about": "In Å, from the slab's nearest atom, with z along the outward normal.", "cell_ang": [[10.347, 0.0, 0.0], [-5.174, 8.961, 0.0], [0.0, 0.0, 27.0]], "adsorbate": ["N -0.48 -0.83 1.24", "H -0.36 -0.58 2.21", "H -1.47 -0.94 1.03", "H -0.05 -1.73 1.06"], "nearest_atoms_of_the_slab": ["H 0.00 0.00 0.00", "O -2.42 -1.23 -1.05", "O 0.15 -2.71 -1.05", "O 0.15 0.26 -0.99", "Ti -1.63 0.28 -2.10", "Ti 1.06 -1.27 -2.10", "O 2.74 -1.23 -1.07", "O -2.43 1.76 -1.07", "Ti -1.53 -2.65 -2.09", "H -2.45 -4.25 0.00"]}, "run_times": ["the RPA on PBEsol's orbitals, in the DFT code, 2 runs (112 to 116 atoms): 184 to 196 s each on one H200.", "the RPA on PBEsol's orbitals, for the free adsorbate, in the DFT code (4 atoms): 13 s on one H100."]}